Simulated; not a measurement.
{"formula": "Ba2Cu5Si4", "space_group": "C2/m", "property": "orbital make-up of the electronic states", "method": {"name": "r²SCAN, with Löwdin's projections of the states", "program": "our DFT code", "known_error": "In our tests on 61 crystals, our DFT code and VASP agreed within 0.05 eV on a centre and 1 point on a share nine times in ten, but another choice of orbitals often changes a share by 10 to 60% of itself, and typically moves a centre by 0.1 eV, or by 0.3 for an early metal's d and 0.7 for a metal's p."}, "notes": ["Our DFT code projects the states on free atoms' orbitals, made orthogonal by Löwdin's method, and our own script averages over energy, so counts and shares are approximate.", "A shell's centre is the mean energy of the middle 80% of its filled states, over all its element's atoms, and its marks are the means around their 10% and 90% points. Its count includes its share of the bonds, so a formally empty shell has one too.", "Energies are from the Fermi level, and states are counted down to −12 eV, or −17 for Ba 5p and Si 3p. A shell may have gaps between its marks, so its centre is a mean and needn't be a level. Weight in a distant band can pull a mark far out, and the centre too.", "Densities of states are of both spins, and are converged to about 5%, except beside narrow peaks and in dips. Those at the Fermi level are averaged over about 0.1 eV, so beside a steep edge they take in its tail.", "The rest of the states lies in shells that aren't named, such as most elements' outer s, or in no orbital, as between the atoms. Most metals' empty p shells aren't projected on, so their neighbours' counts and shares take in part of that weight.", "The empty d shell of Ba is projected on for the shares, and not for the counts.", "The d shell of Ba is wide enough to take in part of the neighbours' states, so its weight at the Fermi level can be too high.", "These states are calculated without spin–orbit coupling, which would split Ba 5p."], "values": {"filled_shells": {"Ba 5p": {"electrons_per_atom": 6.0, "centre_eV": -13.84, "lower_mark_eV": -14.4, "upper_mark_eV": -13.1}, "Cu 3d": {"electrons_per_atom": 9.7, "centre_eV": -3.57, "lower_mark_eV": -4.6, "upper_mark_eV": -2.6}, "Si 3p": {"electrons_per_atom": 3.5, "centre_eV": -3.26, "lower_mark_eV": -7.3, "upper_mark_eV": -0.7}}, "states_at_the_fermi_level_per_eV_per_atom": 0.31, "mean_states_per_eV_per_atom_in_ranges_from_the_fermi_level": {"−1.5 to 0 eV": 0.4, "−0.3 to 0 eV": 0.34, "0 to 0.3 eV": 0.29, "0 to 1.5 eV": 0.3}, "shares_at_the_fermi_level_percent": {"Si 3p": 43, "Ba 5d": 26, "Cu 3d": 15, "the rest": 17}, "states_at_the_fermi_level_per_eV_per_atom_of_its_element": {"Ba 5d": 0.43, "Cu 3d": 0.099, "Si 3p": 0.36}}, "structure": {"cell": {"a": 9.826, "b": 6.744, "c": 7.791, "beta": 123.18}, "sites": [["Ba", "4i", 0.4344, 0, 0.169], ["Cu", "2a", 0, 0, 0], ["Cu", "8j", 0.1567, 0.1927, 0.5631], ["Si", "4i", 0.0643, 0, 0.7344], ["Si", "4i", 0.2105, 0, 0.3443]], "relaxed_in": "r²SCAN", "starting_structure": "a calculated one from the Alexandria database"}, "ground_state": {"method": "r²SCAN", "program": "our DFT code", "energy_above_hull_meV_per_atom": 56, "magnetic_order": "none"}, "notes_on_the_results": {"notes": ["Within 1.5 eV of the Fermi level the density of states, per eV and atom and averaged over about 0.1 eV, is highest (0.54) at −1.10 eV. Within 1.5 eV of the Fermi level it is lowest (0.26) at +0.60 eV."]}, "run_times": {"this_property": ["Our DFT code, r²SCAN single point with density of states, 2 runs (11 atoms, 7×7×7 k-mesh, 13×13×13 k-mesh for the density of states): 61 to 63 s each on 16 vCPUs (AMD EPYC).", "Of these, the runs added for the analysis of the shells (methods run: r²SCAN) used 17 vCPU-minutes.", "Of these, the runs added for the analysis of the Fermi level (methods run: r²SCAN) used 16 vCPU-minutes.", "A calculation may also rest on runs that weren't added for it."]}}